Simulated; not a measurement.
{"formula": "Mg5Pd", "space_group": "Cmmm", "property": "plasma frequency and Fermi velocity", "method": {"name": "r²SCAN", "program": "The DFT code and BoltzTraP2 26.3.1", "known_error": "In our tests on 28 metals, its plasma frequencies missed the measured ones by 13% in the median and were mostly too high, most of all in the magnets Fe and FeSn, at 1.7 and 2.6 times the measured."}, "notes": ["BoltzTraP2 interpolated the bands from 754 irreducible k-points. The sums over the Fermi surface are at 300 K, without spin–orbit coupling. The plasma frequency is Drude's, unscreened. All electrons are taken to have one mean free path λ, which isn't calculated. Correlations that make electrons heavier are left out."], "caution": "The crystal's structure or ground state is in some doubt; see the notes after the results.", "structure": {"cell": {"a": 4.636, "b": 10.832, "c": 4.638}, "sites": [["Mg", "2a", 0, 0, 0], ["Mg", "4i", 0, 0.3455, 0], ["Mg", "4j", 0, 0.1553, 0.5], ["Pd", "2c", 0.5, 0, 0.5]], "relaxed_in": "r²SCAN", "starting_structure": "a calculated one from the Alexandria database"}, "values": {"plasma_frequency_eV": 6.62, "rms_fermi_velocity_1e5_m_per_s": 10.8, "resistivity_times_mean_free_path_1e-16_ohm_m2": 12.5, "lowest_plasma_frequency_eV": 5.97, "highest_plasma_frequency_eV": 6.97, "resistivity_times_mean_free_path_along_best_axis_1e-16_ohm_m2": 11.5, "resistivity_times_mean_free_path_along_worst_axis_1e-16_ohm_m2": 14.9}, "ground_state": {"method": "r²SCAN", "program": "dft", "energy_above_hull_meV_per_atom": 56, "magnetic_order": "none"}, "notes_on_the_results": {"notes": ["The plasma frequency is 6.97 eV along a, 6.88 along c and 5.97 along b, with a root mean square of 6.62. On their own k-mesh, these sums have 0.28 states per eV and atom at the Fermi level.", "The resistivity times λ is 11.5 × 10⁻¹⁶ Ω m² along a, 11.8 along c and 14.9 along b, with a harmonic mean of 12.5.", "The remaining notes are on the crystal's structure and ground state.", "The crystal's relaxation moved far from the starting structure.", "Another structure of this formula, one from Alexandria in space group P4/mmm, lies 17 meV per atom below the crystal."]}, "run_times": {"this_property": ["r²SCAN single point with band energies (6 atoms, 420 k-points, bands at 117 k-points): 17 s on 4 vCPUs (Intel Xeon).", "r²SCAN single point with band energies, 4 runs (6 atoms, 420 k-points): from 7 s (bands at 754 k-points) to 9 s (bands at 320 k-points) on 16 vCPUs (Intel Xeon), summing to 34 s.", "BoltzTraP2, band interpolation and Boltzmann transport, 3 runs (6 atoms): from 8 s (3 bands, 117 irreducible k-points) to 9 s (4 bands, 302 irreducible k-points) on 4 vCPUs (AMD EPYC), summing to 25 s.", "Together these used 12 vCPU-minutes."]}}